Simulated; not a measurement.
{"formula": "RbMnBr2Cl", "space_group": "R-3m", "property": "band gap", "method": {"name": "HSE06, without phonons or spin–orbit coupling", "program": "dft"}, "notes": ["Whether the gap is direct is judged in the zone of the magnetic cell, which is twice as large as the crystal's primitive cell and folds its bands.", "Excitations within a partly filled d shell can absorb light far below this gap.", "The remaining notes are on the crystal's structure and ground state.", "r²SCAN+U+rVV10 can choose the wrong magnetic order, or give one to a crystal that really has none."], "values": {"band_gap_eV": 4.64, "gap_type": "direct", "least_direct_gap_eV": 4.64, "sizes_of_the_largest_moments_within_atomic_spheres_μB": {"Mn": 4.53}}, "structure": {"cell": {"a": 7.337, "c": 27.876}, "sites": [["Rb", "3a", 0, 0, 0], ["Rb", "6c", 0, 0, 0.2254], ["Mn", "3b", 0, 0, 0.5], ["Mn", "6c", 0, 0, 0.3826], ["Br", "18h", 0.1672, 0.8328, 0.558], ["Cl", "9e", 0.5, 0, 0]], "relaxed_in": "r²SCAN+U+rVV10 (U = 1.7 eV on Mn)", "starting_structure": "a calculated one, made by putting other elements into a structure from the Materials Project or the Crystallography Open Database and relaxing it with the learned potential PET-OMat"}, "ground_state": {"method": "r²SCAN+U+rVV10", "program": "dft", "energy_above_hull_meV_per_atom": 7, "band_gap_eV": 4.0, "magnetic_order": "antiferromagnetic"}, "notes_on_the_results": {"on_the_method": {"known_error": "We have no test on such salts of divalent manganese, and in our tests on ten ionic halides without moments, to which it gave 4 to 6 eV, HSE06 was 1.1 to 2.6 eV narrower than the measured band gap."}}, "run_times": {"this_property": ["HSE06 single point with band energies (30 atoms, 16 k-points, bands at 2 k-points, spin-polarised): 97 s on 32 vCPUs (Intel Xeon)."]}}